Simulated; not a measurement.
{"formula": "C18H22Cl4N10O3Re2", "space_group": "C2/m", "property": "spin–orbit splittings at the band edges", "method": {"name": "r²SCAN with spin–orbit coupling", "program": "dft", "known_error": "In our tests on 11 semiconductors with no atom heavier than tellurium, r²SCAN's split-off energies were typically 5% under the measured ones (in Carrier and Wei, arXiv:cond-mat/0403409), while its gaps are usually too narrow, and its spin splittings have had only one test against measurement (Sakano et al., arXiv:1205.3005)."}, "notes": ["The bands, and so the gap, were made self-consistent with spin–orbit coupling, with no atom moved.", "The crystal has an inversion, which with time reversal keeps every level twofold, so no band's spins are split.", "Coordinates of k are in the reciprocal axes of the conventional cell."], "caution": "The crystal's structure or ground state is in some doubt; see the notes after the results.", "structure": {"cell": {"a": 14.939, "b": 10.677, "c": 8.489, "beta": 95.77}, "sites": [["Re", "4i", 0.1257, 0, 0.9696], ["C", "4i", 0.0955, 0, 0.356], ["C", "4i", 0.3861, 0, 0.3225], ["C", "4i", 0.4578, 0, 0.2203], ["C", "8j", 0.156, 0.2164, 0.3876], ["C", "8j", 0.1632, 0.257, 0.1345], ["C", "8j", 0.1754, 0.3104, 0.2844], ["O", "2a", 0, 0, 0], ["O", "4i", 0.2388, 0, 0.9588], ["N", "4i", 0.3295, 0, 0.4058], ["N", "8j", 0.1355, 0.1131, 0.3014], ["N", "8j", 0.1376, 0.1374, 0.1446], ["H", "4i", 0.0239, 0, 0.3162], ["H", "4i", 0.1056, 0, 0.4851], ["H", "4i", 0.4773, 0, 0.7079], ["H", "8j", 0.0467, 0.4159, 0.8531], ["H", "8j", 0.1548, 0.2152, 0.5144], ["H", "8j", 0.1726, 0.2965, 0.0205], ["H", "8j", 0.1976, 0.4035, 0.3156], ["Cl", "8j", 0.093, 0.1601, 0.7719]], "relaxed_in": "r²SCAN+rVV10", "starting_structure": "a measured one from the Crystallography Open Database"}, "values": {"r²SCAN_gap_without_the_coupling_eV": 1.49, "r²SCAN_gap_with_the_coupling_eV": 1.39, "valence_top_at": "near k = (0.42, 0.5, −0.5)", "conduction_bottom_at": "Γ", "valence_spin_splitting_meV": 0, "valence_spin_splitting_coefficient_α_eV_Å": 0, "conduction_spin_splitting_meV": 0, "conduction_spin_splitting_coefficient_α_eV_Å": 0}, "ground_state": {"method": "r²SCAN+rVV10", "program": "dft", "energy_above_hull_meV_per_atom": 286, "magnetic_order": "none"}, "notes_on_the_results": {"notes": ["Without the coupling, neither edge is a threefold level that lies clear of the other bands, so no split-off energy is given.", "The remaining notes are on the crystal's structure and ground state.", "In our tests on crystals of molecules, so narrow a gap in r²SCAN+rVV10 was typically 25 to 40% narrower than HSE06's."]}, "run_times": {"this_property": ["r²SCAN single point, 2 runs (59 atoms): 10 s (18 k-points) and 12 s (72 k-points) on 16 vCPUs.", "r²SCAN single point with band energies, 2 runs (59 atoms, 18 k-points): 12 s (bands at 46 k-points) and 15 s (bands at 47 k-points) on 16 vCPUs (AMD EPYC).", "r²SCAN+SOC single point with band energies (59 atoms, 18 k-points, with a search for the band edges over many further k-points): 17 s on 16 vCPUs (AMD EPYC).", "Together these used 18 vCPU-minutes."]}}